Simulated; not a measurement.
{"formula": "CaPd6In6", "space_group": "Immm", "property": "electric field gradients and quadrupole couplings", "method": {"name": "r²SCAN", "program": "our DFT code", "known_error": "In our tests on 74 crystals, 83 quadrupole couplings of various elements lay typically 10% from the measured ones, and within 25% four times in five, though small ones can be far off."}, "notes": ["The gradients are for atoms at rest. Vzz is the tensor's principal value of largest size. A coupling is the size of eQVzz/h, for the isotope's tabulated quadrupole moment Q (Stone, IAEA, INDC(NDS)-0833, 2021). A site's number counts its element's sites in the structure's order.", "Spin–orbit coupling is left out, which can move the gradients at and beside In. In our tests it moved some heavy elements' by next to nothing, and Bi's in Bi₂Se₃ by over half."], "caution": "Some of these results are doubtful; see the notes after them.", "values": {"sites": {"Ca": {"Vzz_1e21_V_per_m2": -1.17, "asymmetry": 0.14, "isotope": "43Ca", "quadrupole_coupling_size_MHz": 1.15, "highest_NQR_line_MHz": 0.247}, "Pd1": {"Vzz_1e21_V_per_m2": -7.0, "asymmetry": 0.8, "isotope": "105Pd", "quadrupole_coupling_size_MHz": 112, "highest_NQR_line_MHz": 30.5}, "Pd2": {"Vzz_1e21_V_per_m2": -6.63, "asymmetry": 0.88, "isotope": "105Pd", "quadrupole_coupling_size_MHz": 106, "highest_NQR_line_MHz": 28.6}, "In1": {"Vzz_1e21_V_per_m2": -2.03, "asymmetry": 0.97, "isotope": "115In", "quadrupole_coupling_size_MHz": 37.8, "highest_NQR_line_MHz": 5.8}, "In2": {"Vzz_1e21_V_per_m2": -15.2, "asymmetry": 0.53, "Vzz_axis": "along b", "isotope": "115In", "quadrupole_coupling_size_MHz": 284, "highest_NQR_line_MHz": 46.2}, "In3": {"Vzz_1e21_V_per_m2": -16.5, "asymmetry": 0.46, "Vzz_axis": "along b", "isotope": "115In", "quadrupole_coupling_size_MHz": 307, "highest_NQR_line_MHz": 50.3}}}, "structure": {"cell": {"a": 5.63, "b": 9.072, "c": 9.733}, "sites": [["Ca", "2a", 0, 0, 0], ["Pd", "4h", 0, 0.2596, 0.5], ["Pd", "8k", 0.25, 0.25, 0.25], ["In", "4g", 0, 0.3375, 0], ["In", "4i", 0, 0, 0.3407], ["In", "4j", 0.5, 0, 0.1767]], "relaxed_in": "r²SCAN", "starting_structure": "a calculated one from the Alexandria database"}, "ground_state": {"method": "r²SCAN", "program": "our DFT code", "energy_above_hull_meV_per_atom": 40, "magnetic_order": "none"}, "notes_on_the_results": {"notes": ["At In1, a coarser mesh of k-points changes the gradient by 7%.", "By Löwdin's projections, In1's p orbital along the axis of Vzz holds 0.71 electrons, and the two across it 0.65 each on average; In2's p orbital along the axis of Vzz holds 0.82 electrons, and the two across it 0.62 each on average; In3's p orbital along the axis of Vzz holds 0.84 electrons, and the two across it 0.65 each on average. These counts move charge from anions to cations, so they compare only between sites with like neighbours, and to about 0.03 electron. In our tests an imbalance of under 0.2 electron followed the gradient poorly.", "The gradient at Pd1 and Pd2 is what is left of large parts that cancel. In our repeats of gradients over 0.3 × 10²¹ V/m² that passed our other checks, our DFT code's and VASP's sizes differed by over a quarter at 3 of 36 sites of Pd and 12 of 55 of Pt.", "At Ca, Pd1 and Pd2, a coarser mesh of k-points may change the gradient by up to a quarter, or by 0.04 × 10²¹ V/m² where it is small.", "Where the asymmetry is near 1, Vzz's sign and axis say little."]}, "run_times": {"this_property": ["Our DFT code, r²SCAN single point with electric field gradients, 2 runs (13 atoms): 13 s (360 k-points) and 17 s (768 k-points) on 16 vCPUs (AMD EPYC).", "Our DFT code, r²SCAN single point (13 atoms, 360 k-points): 16 s on 16 vCPUs (AMD EPYC).", "Together these used 12 vCPU-minutes."]}}